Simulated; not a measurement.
{"formula": "LaCu2AlS4", "space_group": "I222", "property": "orbital make-up of the electronic states", "method": {"name": "r²SCAN, with Löwdin's projections of the states", "program": "our DFT code", "known_error": "In our tests on 61 crystals, our DFT code and VASP agreed within 0.05 eV on a centre and 1 point on a share nine times in ten, but another choice of orbitals often changes a share by 10 to 60% of itself, and typically moves a centre by 0.1 eV, or by 0.3 for an early metal's d and 0.7 for a metal's p."}, "notes": ["Our DFT code projects the states on free atoms' orbitals, made orthogonal by Löwdin's method, and our own script averages over energy, so counts and shares are approximate.", "A shell's centre is the mean energy of the middle 80% of its filled states, over all its element's atoms, and its marks are the means around their 10% and 90% points. Its count includes its share of the bonds, so a formally empty shell has one too.", "Energies are from the valence-band top, and states are counted down to −12 eV, or −17 for La 5d, Al 3p and S 3p. A shell may have gaps between its marks, so its centre is a mean and needn't be a level. Weight in a distant band can pull a mark far out, and the centre too.", "The shares of the highest filled and the lowest empty state are means over any states that are degenerate with them. Those within 0.3 eV can differ, since a flatter band nearby can outweigh that state.", "The rest of the states lies in shells that aren't named, such as most elements' outer s, or in no orbital, as between the atoms. Most metals' empty p shells aren't projected on, so their neighbours' counts and shares take in part of that weight.", "The d shell of La is wide enough to take in part of the neighbours' states, so its weight in the filled states can be too high.", "The f shell of La is empty in the free atom, so its count is mixed in from other states, and its weight in the filled states depends much on the projection.", "r²SCAN puts the empty f levels of La too low, so their share of the lowest empty states can be too high.", "The remaining notes are on the crystal's structure and ground state.", "r²SCAN puts Cu's and Ag's filled d levels too high, so such a compound's gap is typically 0.6 to 1.1 eV too narrow, and can close."], "values": {"filled_shells": {"La 5d": {"electrons_per_atom": 1.7, "centre_eV": null, "lower_mark_eV": null, "upper_mark_eV": -2.4}, "La 4f": {"electrons_per_atom": 0.2, "centre_eV": -3.26, "lower_mark_eV": -5.5, "upper_mark_eV": -1.5}, "Cu 3d": {"electrons_per_atom": 9.7, "centre_eV": -2.79, "lower_mark_eV": -4.5, "upper_mark_eV": -1.9}, "Al 3p": {"electrons_per_atom": 1.6, "centre_eV": null, "lower_mark_eV": null, "upper_mark_eV": -3.7}, "S 3p": {"electrons_per_atom": 4.8, "centre_eV": -4.63, "lower_mark_eV": -6.7, "upper_mark_eV": -2.2}}, "shares_within_0.3_eV_of_the_valence_band_top_percent": {"S 3p": 48, "Cu 3d": 42, "Al 3p": 1, "La 5d": 1, "La 4f": 1, "the rest": 7}, "shares_within_0.3_eV_of_the_conduction_band_bottom_percent": {"La 4f": 40, "La 5d": 32, "S 3p": 5, "Cu 3d": 3, "Al 3p": 2, "the rest": 18}, "shares_of_the_highest_filled_state_percent": {"S 3p": 53, "Cu 3d": 42, "the rest": 5}, "shares_of_the_lowest_empty_state_percent": {"La 5d": 45, "La 4f": 20, "S 3p": 7, "Cu 3d": 6, "Al 3p": 1, "the rest": 21}}, "structure": {"cell": {"a": 6.307, "b": 6.649, "c": 7.507}, "sites": [["La", "2a", 0, 0, 0], ["Cu", "4j", 0, 0.5, 0.1818], ["Al", "2c", 0, 0, 0.5], ["S", "8k", 0.2088, 0.1925, 0.3276]], "relaxed_in": "r²SCAN", "starting_structure": "a calculated one from the Alexandria database"}, "ground_state": {"method": "r²SCAN", "program": "our DFT code", "energy_above_hull_meV_per_atom": 78, "magnetic_order": "none"}, "notes_on_the_results": {"notes": ["Part of La 5d lies far down, among the s bands, which pull its lower mark down to −13.3 eV, and can pull its centre too, which comes out at −5.41 eV, so neither is given as a value.", "Part of Al 3p lies far down, among the s bands, which pull its lower mark down to −14.4 eV, and can pull its centre too, which comes out at −8.62 eV, so neither is given as a value."]}, "run_times": {"this_property": ["Our DFT code, r²SCAN single point with density of states (8 atoms, 7×7×7 k-mesh, 12×12×12 k-mesh for the density of states): 25 s on 16 vCPUs (AMD EPYC)."]}}